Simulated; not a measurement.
{"formula": "YbI2", "space_group": "P-3m1", "property": "refractive index and optical absorption", "method": {"name": "r²SCAN with spin–orbit coupling, by independent particles, with the shift that would give HSE06's gap without the coupling, and without excitons, local fields or phonons", "program": "dft", "known_error": "We have no test on compounds of ytterbium, and in our tests on 54 other crystals with direct gaps over 1.2 eV, it missed the refractive index measured below the gap by 3% on average."}, "notes": ["Each transition is smeared by 0.1 eV, which limits how well an onset is placed.", "HSE06 puts ytterbium's filled 4f levels too high, so a gap that starts from them is too narrow, and far too narrow with the coupling.", "The remaining notes are on the crystal's structure and ground state.", "r²SCAN binds trivalent Yb too weakly, by about 0.6 eV for each Yb atom beyond its usual error, and divalent YbCl₂ by 0.4, in our tests against measurement.", "r²SCAN puts ytterbium's filled 4f states too high, so the real gap may be much wider than r²SCAN's.", "The ground state's two gaps alone don't show whether spin–orbit coupling has inverted the bands.", "With spin–orbit coupling a gap in r²SCAN+rVV10 is usually too narrow, unless the bands are inverted, so it needn't be nearer the real one than the gap without."], "caution": "Some of these results are doubtful; see the notes after them.", "values": {"refractive_index_at_long_wavelengths": 2.01, "electronic_permittivity": 4.03, "refractive_index_at_589_nm": 2.16, "refractive_index_at_589_nm_by_polarisation": {"across c": 2.26, "along c": 1.96}, "birefringence_at_long_wavelengths": 0.161, "birefringence_at_589_nm": 0.303, "abbe_number": null, "onset_of_direct_absorption_at_1_per_μm_eV": 2.61, "onset_above_band_gap_eV": 0.1, "onset_of_direct_absorption_at_10_per_μm_eV": 2.66, "direct_absorption_at_589_nm_per_μm": 0, "efficiency_of_an_ideal_solar_cell_0.5_μm_thick_by_direct_absorption_percent": 10.0}, "structure": {"cell": {"a": 4.402, "c": 6.983}, "sites": [["Yb", "1a", 0, 0, 0], ["I", "2d", "1/3", "2/3", 0.256]], "relaxed_in": "r²SCAN+rVV10", "starting_structure": "a calculated one from the Materials Project"}, "ground_state": {"method": "r²SCAN+rVV10", "program": "dft", "energy_above_hull_meV_per_atom": 0, "magnetic_order": "none"}, "notes_on_the_results": {"notes": ["The shift to HSE06's gap, of 2.21 eV, is probably set by d or f levels. It would then be false for the other transitions, and this spectrum far from the real one.", "Every transition is moved up by 2.21 eV, which without the coupling would make the least direct gap 3.12 eV, as in HSE06. The coupling narrows r²SCAN's least direct gap by 0.52 eV, to 0.40 eV, which the shift makes 2.61 eV. It narrows r²SCAN's band gap by 0.51 eV, and the same change turns the 3.02 eV in HSE06 into 2.51 eV.", "The polarisations' onsets lie close together: their spread, from where one reaches 1 per μm to where all do, is 0.05 eV.", "Up to 10 eV, the mean ε₂, smoothed, has peaks of 2.9 at 2.8 eV, 1.0 at 4.2 eV, 0.85 at 5.7 eV and 4.8 at 7.5 eV.", "The mean index rises by 0.3990 from 656 to 486 nm, for an Abbe number of 2.9, which doesn't count, since the crystal absorbs at or near those wavelengths.", "Sunlight (AM1.5G) offers 6.1 mA/cm² above the band gap of 2.51 eV, of which a film 500 nm thick on a mirror, with no reflection at its front, absorbs 4.9 by direct transitions. With only the radiative loss of a perfect absorber with that gap, a film's efficiency would be 10.0%. That is as uncertain as the absorption near the edge.", "Without the coupling, by the same functional and shift, absorption would reach 1 per μm at 3.12 eV, which is 0.10 eV above its band gap of 3.02 eV; the index at 589 nm would be 2.05; the Abbe number would be 12.9; a film's efficiency would be 3.1%.", "Local fields would lower the index and the absorption most for light polarised perpendicular to its layers. In our tests on four layered semiconductors, that index less the one within the layers was 0.2 to 0.6 too high, so a large birefringence may be half the real one, and a small one many times too small or of the wrong sign. The shift exceeds the unshifted direct gap with the coupling, so the strength of the absorption near the edge is uncertain. r²SCAN misplaces the f levels of Yb, so the transitions from or to them are unreliable."]}, "run_times": {"this_property": ["r²SCAN single point, 2 runs (3 atoms): 5 s (100 k-points) and 6 s (450 k-points) on 4 vCPUs (AMD EPYC).", "r²SCAN single point with band energies, 3 runs (3 atoms, 240 k-points): from 4 s (bands at 22 k-points) to 8 s (bands at 142 k-points) on 4 vCPUs (AMD EPYC), summing to 16 s.", "HSE06 single point with band energies (3 atoms, 144 k-points, bands at 1 k-point): 21 s on 16 vCPUs (AMD EPYC).", "r²SCAN+SOC single point with band energies (3 atoms, 144 k-points, with a search for the band edges over many further k-points): 26 s on 16 vCPUs (AMD EPYC).", "r²SCAN+SOC single point with independent-particle optics (3 atoms, 320 k-points, 20,480-point k-mesh for the optics, 52 empty bands): 19 min on 16 vCPUs (AMD EPYC).", "r²SCAN single point with independent-particle optics (3 atoms, 320 k-points, 20,480-point k-mesh for the optics, 26 empty bands): 93 s on 16 vCPUs (AMD EPYC).", "r²SCAN single point with independent-particle optics (3 atoms, 320 k-points, 26 empty bands): 6.2 min on 4 vCPUs (AMD EPYC).", "Together these used 6.3 vCPU-hours."]}}